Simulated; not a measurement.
{"formula": "Tl5LaCl8", "space_group": "I-4", "property": "electric field gradients and quadrupole couplings", "method": {"name": "r²SCAN+rVV10", "program": "dft", "known_error": "In our tests on 74 crystals, 83 quadrupole couplings of various elements lay typically 10% from the measured ones, and within 25% four times in five, though small ones can be far off."}, "notes": ["The gradients are for atoms at rest. Vzz is the tensor's principal value of largest size. A coupling is the size of eQVzz/h, for the isotope's tabulated quadrupole moment Q (Stone, IAEA, INDC(NDS)-0833, 2021). A site's number counts its element's sites in the structure's order.", "Spin–orbit coupling is left out, which can move the gradients at and beside Tl. In our tests it moved some heavy elements' by next to nothing, and Bi's in Bi₂Se₃ by over half.", "We haven't compared a gradient at Tl1 and Tl2 with measurement, so the known error doesn't cover it.", "The remaining notes are on the crystal's structure and ground state.", "Without spin–orbit coupling, the gap in r²SCAN+rVV10 of a halide of Tl or Pb is typically about 10% too narrow.", "With spin–orbit coupling a gap in r²SCAN+rVV10 is usually too narrow, so it needn't be nearer the real one than the gap without."], "caution": "Some of these results are doubtful; see the notes after them.", "values": {"sites": {"Tl1": {"Vzz_1e21_V_per_m2": 15.5, "asymmetry": 0.0}, "Tl2": {"Vzz_1e21_V_per_m2": -4.65, "asymmetry": 0.95}, "La": {"Vzz_1e21_V_per_m2": -1.43, "asymmetry": 0.0, "isotope": "139La", "quadrupole_coupling_size_MHz": 7.12, "highest_NQR_line_MHz": 1.53}, "Cl1": {"Vzz_1e21_V_per_m2": 2.67, "asymmetry": 0.9, "Vzz_axis": "at 17° to its shortest bond (to La)", "isotope": "35Cl", "quadrupole_coupling_size_MHz": 5.28, "highest_NQR_line_MHz": 2.97}, "Cl2": {"Vzz_1e21_V_per_m2": 2.09, "asymmetry": 0.6, "Vzz_axis": "towards a neighbouring La", "isotope": "35Cl", "quadrupole_coupling_size_MHz": 4.13, "highest_NQR_line_MHz": 2.18}}}, "structure": {"cell": {"a": 9.177, "c": 9.438}, "sites": [["Tl", "2a", 0, 0, 0], ["Tl", "8g", 0.1131, 0.258, 0.6406], ["La", "2c", 0, 0.5, 0.25], ["Cl", "8g", 0.0686, 0.3313, 0.9911], ["Cl", "8g", 0.0743, 0.2019, 0.3216]], "relaxed_in": "r²SCAN+rVV10", "starting_structure": "a calculated one from the Alexandria database"}, "ground_state": {"method": "r²SCAN+rVV10", "program": "dft", "energy_above_hull_meV_per_atom": 9, "magnetic_order": "none"}, "notes_on_the_results": {"notes": ["By Löwdin's projections, Cl1's p orbital along the axis of Vzz holds 1.78 electrons, and the two across it 1.83 each on average; Cl2's p orbital along the axis of Vzz holds 1.79 electrons, and the two across it 1.82 each on average. These counts move charge from anions to cations, so they compare only between sites with like neighbours, and to about 0.03 electron. In our tests an imbalance of under 0.2 electron followed the gradient poorly.", "Where the asymmetry is near 1, Vzz's sign and axis say little."]}, "run_times": {"this_property": ["r²SCAN+rVV10 single point with electric field gradients (14 atoms, 96 k-points): 22 s on 4 vCPUs (Intel Xeon).", "r²SCAN+rVV10 single point (14 atoms, 96 k-points): 25 s on 4 vCPUs (Intel Xeon).", "Together these used 3.1 vCPU-minutes."]}}